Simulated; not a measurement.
{"formula": "Ca8Ir2In", "space_group": "C2", "property": "orbital make-up of the electronic states", "method": {"name": "r²SCAN, with Löwdin's projections of the states", "program": "our DFT code", "known_error": "In our tests on 61 crystals, our DFT code and VASP agreed within 0.05 eV on a centre and 1 point on a share nine times in ten, but another choice of orbitals often changes a share by 10 to 60% of itself, and typically moves a centre by 0.1 eV, or by 0.3 for an early metal's d and 0.7 for a metal's p."}, "notes": ["Our DFT code projects the states on free atoms' orbitals, made orthogonal by Löwdin's method, and our own script averages over energy, so counts and shares are approximate.", "A shell's centre is the mean energy of the middle 80% of its filled states, over all its element's atoms, and its marks are the means around their 10% and 90% points. Its count includes its share of the bonds, so a formally empty shell has one too.", "Energies are from the Fermi level, and states are counted down to −12 eV, or −17 for In 5s and In 5p. A shell may have gaps between its marks, so its centre is a mean and needn't be a level. Weight in a distant band can pull a mark far out, and the centre too.", "Densities of states are of both spins, and are converged to about 5%, except beside narrow peaks and in dips. Those at the Fermi level are averaged over about 0.1 eV, so beside a steep edge they take in its tail.", "The rest of the states lies in shells that aren't named, such as most elements' outer s, or in no orbital, as between the atoms. Most metals' empty p shells aren't projected on, so their neighbours' counts and shares take in part of that weight.", "The empty d shell of Ca is projected on for the shares, and not for the counts.", "The d shell of Ca is wide enough to take in part of the neighbours' states, so its weight at the Fermi level can be too high.", "These states are calculated without spin–orbit coupling, which would split In 5p and Ir 5d."], "structure": {"cell": {"a": 9.185, "b": 13.595, "c": 6.744, "beta": 124.59}, "sites": [["Ca", "4c", 0.1012, 0, 0.3054], ["Ca", "4c", 0.1556, 0.3661, 0.9068], ["Ca", "4c", 0.2006, 0.6409, 0.0126], ["Ca", "4c", 0.2133, 0.7494, 0.5131], ["Ir", "2a", 0, 0.1915, 0], ["Ir", "2a", 0, 0.8166, 0], ["In", "2b", 0, 0.5392, 0.5]], "relaxed_in": "r²SCAN", "starting_structure": "a calculated one from the Alexandria database"}, "values": {"filled_shells": {"Ir 5d": {"electrons_per_atom": 8.9, "centre_eV": -1.92, "lower_mark_eV": -2.2, "upper_mark_eV": -1.5}, "In 5s": {"electrons_per_atom": 1.7, "centre_eV": -5.39, "lower_mark_eV": -5.9, "upper_mark_eV": -2.2}, "In 5p": {"electrons_per_atom": 3.5, "centre_eV": -1.3, "lower_mark_eV": -2.5, "upper_mark_eV": -0.3}}, "states_at_the_fermi_level_per_eV_per_atom": 0.59, "mean_states_per_eV_per_atom_in_ranges_from_the_fermi_level": {"−1.5 to 0 eV": 0.55, "−0.3 to 0 eV": 0.58, "0 to 0.3 eV": 0.54, "0 to 1.5 eV": 0.79}, "shares_at_the_fermi_level_percent": {"Ca 3d": 48, "In 5p": 15, "Ir 5d": 6, "the rest": 31}, "states_at_the_fermi_level_per_eV_per_atom_of_its_element": {"Ca 3d": 0.39, "Ir 5d": 0.2, "In 5s": 0.027, "In 5p": 0.95}}, "ground_state": {"method": "r²SCAN", "program": "our DFT code", "energy_above_hull_meV_per_atom": 62, "magnetic_order": "none"}, "notes_on_the_results": {"notes": ["Within 1.5 eV of the Fermi level the density of states, per eV and atom and averaged over about 0.1 eV, is highest (1.14) at +1.40 eV. Within 1.5 eV of the Fermi level it is lowest (0.36) at −0.90 eV."]}, "run_times": {"this_property": ["Our DFT code, r²SCAN single point with density of states, 2 runs (11 atoms, 6×6×6 k-mesh, 11×11×11 k-mesh for the density of states): 1.9 to 2.1 min each on 16 vCPUs (AMD EPYC).", "Of these, the runs added for the analysis of the shells (methods run: r²SCAN) used 30 vCPU-minutes.", "Of these, the runs added for the analysis of the Fermi level (methods run: r²SCAN) used 33 vCPU-minutes.", "A calculation may also rest on runs that weren't added for it."]}}